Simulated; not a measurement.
{"molecule": "RuO2F", "what": "How fluorodioxoruthenium ionises, takes up an electron and breaks into ions, in the gas", "formula": "FO2Ru", "about": "Each species is calculated as one molecule in vacuum, in its lowest form found. Molecules are chosen to fill series, and some have never been made.", "series": ["The ions of MO2F, in the gas", "The ions of RuO2X, in the gas", "The ions of RuOₙF, in the gas", "The ions of RuO2Fₙ, in the gas", "Ions by the loss of O from MO2F, in the gas", "Ions by the loss of O from RuO2X, in the gas", "Ions by the loss of O from RuOₙF, in the gas", "Ions by the loss of O from RuO2Fₙ, in the gas", "Ions by the loss of F from MO2F, in the gas", "Ions by the loss of X from RuO2X, in the gas", "Ions by the loss of F from RuOₙF, in the gas"], "method": {"program": "PySCF 2.15.1, with density fitting. Our own code converges most of its orbitals, by direct minimisation, moves the atoms, and does some of its sums in a faster order.", "structures": "Relaxed in ωB97X-D3(BJ) and def2-TZVP (def2-SVP on C and H past 12 atoms), with core potentials beyond Kr, and with diffuse s and p functions for an anion. Differences of its forces gave the harmonic vibrations. Hirshfeld's charges and spins rest on spherical, spin-restricted Hartree–Fock atoms in their ground configurations, with fractional fillings.", "search": "A neutral's shapes, conformers and spins were searched with the learned potential OrbMol-v2, and then with DFT. Each ion was relaxed in its likely spins, first in def2-SVP, from the neutral's structure, from forms that the potential proposed and, with up to 8 atoms, from stretched and bent ones. It's the lowest form that any start reached, even if its bonds changed. Other isomers weren't searched for, and may lie lower.", "energies": "Differences of single points on those structures, with all electrons and scalar relativity (X2C), in x2c-TZVPPall with diffuse s, p and d functions (on H, x2c-TZVPall with a diffuse s). Each electronic state is the lowest found in ωB97X-D3(BJ), and the other methods start from it. Open shells are unrestricted, and so is a singlet where that was found to lower it. The main method is ωB97M-V, whose VV10 term is added after convergence, and B2GP-PLYP is a double hybrid. Each species has the spin that is lowest in ωB97M-V, unless all three other functionals put another lower. PBE0, and r²SCAN more so, tend to spread a hole or an extra electron too widely, which makes such ions too stable. An anion counts only if it holds its electron, in ωB97M-V and at its own structure, since the energy of one that doesn't depends on the basis.", "CCSD(T)": "On BHandHLYP's determinant of the same state, in x2c-QZVPPall with diffuse s to f functions (on H, x2c-TZVPPall with diffuse s and p). The empty orbitals are cut to the natural ones with fillings over about 10⁻⁴, and MP2 adds the rest. The valence is correlated, with the outer core of groups 1 to 12 and the filled d shell of groups 13 and 14. It isn't extrapolated to a complete basis.", "shared_terms": "Every method's value includes the same spin–orbit shift, from two-component X2C with Boettger's screening, in a split-valence basis, with 30% exact and 70% non-collinear Slater exchange, whose spin part is scaled where a transition metal's spin would otherwise change. In tests that scaling itself lowered a state by up to 0.14 eV (2% of an ionisation energy), and which states had it isn't recorded. The shift can also miss much of a degenerate level's lowering, which matters most in small radicals of heavy metals. Adiabatic values and thresholds are for 0 K, with the same unscaled zero-point energies. Vertical ones have none. An affinity is positive where the anion lies below the neutral.", "neutrals_whose_search_was_refined_in_PBE0-D3(BJ)_in_dft": ["RuO2"]}, "checks_against_measurements": ["On 24 measured vertical ionisation energies of transition metals' compounds (d⁰ and d¹⁰ halides and oxides, metallocenes and two carbonyls), ωB97M-V is off by a mean of 0.22 eV (2.3%), which passes the limit of 5% that was set beforehand, as do its trends. It had no case like this one, so this counts as unchecked.", "On 23 measured adiabatic ionisation energies of transition metals' compounds (small oxides, carbonyls, Cp compounds and three monofluorides), ωB97M-V is off by a mean of 0.22 eV (2.9%), which passes the limit of 5% that was set beforehand, as do its trends. It had no case like this one, so this counts as unchecked.", "On 36 measured adiabatic electron affinities of transition metals' compounds (mostly oxides and carbonyls, with only two halides), ωB97M-V is off by a mean of 0.20 eV (9.8%), which passes the limit of 12% that was set beforehand, as do its trends. It had no case like this one, so this counts as unchecked.", "On 14 measured vertical detachment energies (two thirds of them of metal halides' closed-shell anions), ωB97M-V is off by a mean of 0.13 eV (2.7%), but that is too few to judge. It gave no value for 1 more. Its mean signed error is -2.0%, and its largest is 0.22 eV. Its differences between related molecules are 17% off, and 5 of the 5 that are clearly not zero have the right sign. The other methods' mean errors are PBE0-D3(BJ) 11.1% on 14, r²SCAN-D4 15.0% on 14, B2GP-PLYP-D3(BJ) 5.4% on 14, CCSD(T) 1.2% on 14.", "On 16 measured thresholds of dissociative ionisation (of halomethanes, three hydrides and three carbonyls), ωB97M-V is off by a mean of 0.25 eV (2.1%), which passes the limit of 3% that was set beforehand, as do its trends. It had no case like this one, so this counts as unchecked.", "Vertical affinities and the other thresholds have no check of their own."], "check_of_the_search": "120 of these molecules, of up to 25 atoms, were drawn at random and calculated again from other starts, with twice the search. Of 63 main-group ones, 59 kept their ionisation energies and adiabatic affinity within 0.05 eV (about 0.5% of an ionisation energy), and in 1 a value changed by over 0.2 eV or only one search found the ion. Of 57 with a transition metal, 54 kept their ionisation energies and adiabatic affinity within 0.05 eV (about 0.5% of an ionisation energy), and in none a value changed by over 0.2 eV or only one search found the ion.", "check_in_a_second_code": "Psi4 1.11 repeated ωB97M-V's single points for 56 small molecules drawn at random, from its own first guess and with no search for the electronic state. Of 99 adiabatic ionisation energies and affinities, 88 agree within 0.02 eV (about 0.2% of an ionisation energy, or 1% of an affinity), and 9 differ by over 0.1 eV. In 8 of those Psi4's total energies are the higher, as they would be if it stopped in a higher state. The median difference is 0.3 meV. ", "doubts": ["Some of these results are doubtful; see the notes after them."], "ionisation": {"vertical_ionisation_energy": {"eV": {"ωB97M-V": 11.05, "PBE0-D3(BJ)": 10.86, "r²SCAN-D4": 10.57, "B2GP-PLYP-D3(BJ)": 12.23, "CCSD(T)": 10.86}, "agreement": "They agree on its sign, and span 1.66 eV (15% of ωB97M-V's).", "of_which_eV": {"spin–orbit": 0.0}}, "adiabatic_ionisation_energy": {"eV": {"ωB97M-V": 10.98, "PBE0-D3(BJ)": 10.8, "r²SCAN-D4": 10.59, "B2GP-PLYP-D3(BJ)": 12.01, "CCSD(T)": 11.03}, "agreement": "They agree on its sign, and span 1.42 eV (13% of ωB97M-V's).", "of_which_eV": {"zero-point": -0.01, "spin–orbit": 0.01}}, "the_ion's_relaxation_from_the_neutral's_structure_in_ωB97M-V_eV": -0.07, "the_orbital_that_is_emptied_in_ωB97M-V": {"percent_on": {"Ru 4d": 63, "O 2p": 20, "Ru 5s": 11, "F 2p": 4}, "rms_radius_Å": 1.3, "without_that_electron_it_is_a": "triplet"}}, "attachment": {"vertical_electron_affinity": {"eV": {"ωB97M-V": 2.87, "PBE0-D3(BJ)": 2.73, "r²SCAN-D4": 2.45, "B2GP-PLYP-D3(BJ)": 2.33, "CCSD(T)": 2.58}, "agreement": "They agree on its sign, and span 0.54 eV (19% of ωB97M-V's).", "of_which_eV": {"spin–orbit": -0.01}}, "adiabatic_electron_affinity": {"eV": {"ωB97M-V": 3.21, "PBE0-D3(BJ)": 3.0, "r²SCAN-D4": 2.76, "B2GP-PLYP-D3(BJ)": 2.9, "CCSD(T)": 3.07}, "agreement": "They agree on its sign, and span 0.45 eV (14% of ωB97M-V's).", "of_which_eV": {"zero-point": 0.02, "spin–orbit": -0.01}}, "anion's_vertical_detachment_energy": {"eV": {"ωB97M-V": 3.42, "PBE0-D3(BJ)": 3.2, "r²SCAN-D4": 2.88, "B2GP-PLYP-D3(BJ)": 2.9, "CCSD(T)": 3.15}, "agreement": "They agree on its sign, and span 0.54 eV (16% of ωB97M-V's).", "of_which_eV": {"spin–orbit": -0.03}}, "the_ion's_relaxation_from_the_neutral's_structure_in_ωB97M-V_eV": -0.31, "the_extra_electron's_orbital_in_the_relaxed_anion_in_ωB97M-V": {"percent_on": {"Ru 4d": 72, "O 2p": 17, "F 2p": 9}, "rms_radius_Å": 1.3, "without_that_electron_it_is_a": "doublet"}}, "breaking": {"a_threshold_is": "The least energy that an electron has to bring, for two parts at rest in their lowest forms. An ion can appear later than that, since no barrier or rate of breaking is calculated, and attachment happens only at the molecule's resonances, which aren't calculated either. A negative threshold means that the step gives out energy. To break a bond into neutrals or an ion pair, an electron usually has to excite the molecule first, which can take several eV more than the energy given. Only the breaks that are listed were calculated, and another, such as one within a ligand or the loss of H2 or HX, may need less.", "breaks": [{"parts": [{"species": "RuOF", "name": "fluorooxoruthenium", "spins": {"RuOF": "doublet", "RuOF⁺": "singlet", "RuOF⁻": "quintet"}, "in_ωB97M-V_eV": {"adiabatic ionisation energy": 9.12, "adiabatic electron affinity": 1.93}}, {"species": "O", "name": "oxygen atom", "spins": {"O": "triplet", "O⁺": "quartet", "O⁻": "doublet"}, "in_ωB97M-V_eV": {"adiabatic ionisation energy": 13.79, "adiabatic electron affinity": 1.47}}], "thresholds": [{"bond dissociation energy at 0 K": "RuO2F → RuOF + O", "eV": {"ωB97M-V": 4.29, "PBE0-D3(BJ)": 4.61, "r²SCAN-D4": 5.36, "B2GP-PLYP-D3(BJ)": 5.07, "CCSD(T)": 4.82}, "agreement": "They agree on its sign, and span 1.07 eV (25% of ωB97M-V's).", "of_which_eV": {"zero-point": -0.09, "spin–orbit": 0.0}}, {"dissociative ionisation": "e⁻ + RuO2F → RuOF⁺ + O + 2 e⁻", "eV": {"ωB97M-V": 13.41, "PBE0-D3(BJ)": 13.77, "r²SCAN-D4": 14.57, "B2GP-PLYP-D3(BJ)": 14.01, "CCSD(T)": 13.95}, "agreement": "They agree on its sign, and span 1.16 eV (9% of ωB97M-V's).", "of_which_eV": {"zero-point": -0.07, "spin–orbit": 0.02}, "dissociation_energy_of_RuO2F⁺_into_these_in_ωB97M-V_eV": 2.44}, {"dissociative ionisation": "e⁻ + RuO2F → RuOF + O⁺ + 2 e⁻", "eV": {"ωB97M-V": 18.08, "PBE0-D3(BJ)": 18.44, "r²SCAN-D4": 19.05, "B2GP-PLYP-D3(BJ)": 18.72, "CCSD(T)": 18.32}, "agreement": "They agree on its sign, and span 0.97 eV (5% of ωB97M-V's).", "of_which_eV": {"zero-point": -0.09, "spin–orbit": 0.0}, "dissociation_energy_of_RuO2F⁺_into_these_in_ωB97M-V_eV": 7.1}, {"dissociative attachment": "e⁻ + RuO2F → RuOF⁻ + O", "eV": {"ωB97M-V": 2.36, "PBE0-D3(BJ)": 2.47, "r²SCAN-D4": 3.21, "B2GP-PLYP-D3(BJ)": 3.19, "CCSD(T)": 2.93}, "agreement": "They agree on its sign, and span 0.85 eV (36% of ωB97M-V's).", "of_which_eV": {"zero-point": -0.11, "spin–orbit": -0.02}, "dissociation_energy_of_RuO2F⁻_into_these_in_ωB97M-V_eV": 5.56}, {"dissociative attachment": "e⁻ + RuO2F → RuOF + O⁻", "eV": {"ωB97M-V": 2.82, "PBE0-D3(BJ)": 3.24, "r²SCAN-D4": 3.87, "B2GP-PLYP-D3(BJ)": 3.7, "CCSD(T)": 3.43}, "agreement": "They agree on its sign, and span 1.05 eV (37% of ωB97M-V's).", "of_which_eV": {"zero-point": -0.09, "spin–orbit": 0.0}, "dissociation_energy_of_RuO2F⁻_into_these_in_ωB97M-V_eV": 6.03}, {"ion pair": "e⁻ + RuO2F → RuOF⁺ + O⁻ + e⁻", "eV": {"ωB97M-V": 11.94, "PBE0-D3(BJ)": 12.41, "r²SCAN-D4": 13.08, "B2GP-PLYP-D3(BJ)": 12.63, "CCSD(T)": 12.55}, "agreement": "They agree on its sign, and span 1.14 eV (10% of ωB97M-V's).", "of_which_eV": {"zero-point": -0.07, "spin–orbit": 0.02}}]}, {"parts": [{"species": "RuO2", "name": "ruthenium dioxide", "spins": {"RuO2": "singlet", "RuO2⁺": "doublet", "RuO2⁻": "doublet"}, "in_ωB97M-V_eV": {"adiabatic ionisation energy": 10.07, "adiabatic electron affinity": 2.26}}, {"species": "F", "name": "fluorine atom", "spins": {"F": "doublet", "F⁺": "triplet", "F⁻": "singlet"}, "in_ωB97M-V_eV": {"adiabatic ionisation energy": 17.43, "adiabatic electron affinity": 3.34}}], "thresholds": [{"bond dissociation energy at 0 K": "RuO2F → RuO2 + F", "eV": {"ωB97M-V": 3.86, "PBE0-D3(BJ)": 4.06, "r²SCAN-D4": 4.7, "B2GP-PLYP-D3(BJ)": 4.16, "CCSD(T)": 4.13}, "agreement": "They agree on its sign, and span 0.84 eV (22% of ωB97M-V's).", "of_which_eV": {"zero-point": -0.07, "spin–orbit": 0.02}}, {"dissociative ionisation": "e⁻ + RuO2F → RuO2⁺ + F + 2 e⁻", "eV": {"ωB97M-V": 13.93, "PBE0-D3(BJ)": 13.95, "r²SCAN-D4": 14.25, "B2GP-PLYP-D3(BJ)": 14.25, "CCSD(T)": 13.97}, "agreement": "They agree on its sign, and span 0.32 eV (2% of ωB97M-V's).", "of_which_eV": {"zero-point": -0.06, "spin–orbit": -0.05}, "dissociation_energy_of_RuO2F⁺_into_these_in_ωB97M-V_eV": 2.96}, {"dissociative ionisation": "e⁻ + RuO2F → RuO2 + F⁺ + 2 e⁻", "eV": {"ωB97M-V": 21.29, "PBE0-D3(BJ)": 21.49, "r²SCAN-D4": 22.22, "B2GP-PLYP-D3(BJ)": 21.53, "CCSD(T)": 21.46}, "agreement": "They agree on its sign, and span 0.93 eV (4% of ωB97M-V's).", "of_which_eV": {"zero-point": -0.07, "spin–orbit": 0.02}, "dissociation_energy_of_RuO2F⁺_into_these_in_ωB97M-V_eV": 10.32}, {"dissociative attachment": "e⁻ + RuO2F → RuO2⁻ + F", "eV": {"ωB97M-V": 1.6, "PBE0-D3(BJ)": 1.78, "r²SCAN-D4": 2.32, "B2GP-PLYP-D3(BJ)": 2.04, "CCSD(T)": 1.86}, "agreement": "They agree on its sign, and span 0.72 eV (45% of ωB97M-V's).", "of_which_eV": {"zero-point": -0.08, "spin–orbit": 0.02}, "dissociation_energy_of_RuO2F⁻_into_these_in_ωB97M-V_eV": 4.81}, {"dissociative attachment": "e⁻ + RuO2F → RuO2 + F⁻", "eV": {"ωB97M-V": 0.53, "PBE0-D3(BJ)": 0.84, "r²SCAN-D4": 1.41, "B2GP-PLYP-D3(BJ)": 0.81, "CCSD(T)": 0.79}, "agreement": "They agree on its sign, and span 0.88 eV (166% of ωB97M-V's).", "of_which_eV": {"zero-point": -0.07, "spin–orbit": 0.03}, "dissociation_energy_of_RuO2F⁻_into_these_in_ωB97M-V_eV": 3.74}, {"ion pair": "e⁻ + RuO2F → RuO2⁺ + F⁻ + e⁻", "eV": {"ωB97M-V": 10.6, "PBE0-D3(BJ)": 10.73, "r²SCAN-D4": 10.96, "B2GP-PLYP-D3(BJ)": 10.9, "CCSD(T)": 10.62}, "agreement": "They agree on its sign, and span 0.36 eV (3% of ωB97M-V's).", "of_which_eV": {"zero-point": -0.06, "spin–orbit": -0.05}}]}], "notes": ["In ωB97M-V the lowest dissociative ionisation here is e⁻ + RuO2F → RuOF⁺ + O + 2 e⁻, at 13.41 eV. Another is lower in r²SCAN-D4.", "In ωB97M-V the lowest dissociative attachment here is e⁻ + RuO2F → RuO2 + F⁻, at 0.53 eV. It's the lowest in the other methods too."]}, "structures": [{"species": "RuO2F", "spin": "doublet", "⟨S²⟩_in_ωB97M-V": 0.75, "spins_relaxed": ["doublet", "quartet"], "electronic_energies_of_other_low_spins_over_this_one_eV": {"quartet": {"ωB97M-V": 0.34, "PBE0-D3(BJ)": 0.2, "r²SCAN-D4": 0.27, "B2GP-PLYP-D3(BJ)": 0.78}}, "starts_relaxed": {"by the learned potential": 22, "by DFT": 10}, "in_ωB97X-D3(BJ)": {"parts": [{"part": "Ru", "count": 1, "Hirshfeld_charge_e": 0.78, "Hirshfeld_spin": 0.68}, {"part": "O", "count": 2, "distances_Å": {"Ru–O": 1.639}, "Hirshfeld_charge_e": -0.26, "Hirshfeld_spin": 0.11}, {"part": "F", "count": 1, "distances_Å": {"Ru–F": 1.845}, "Hirshfeld_charge_e": -0.26, "Hirshfeld_spin": 0.1}], "angles_degrees": {"F–Ru–O": [117], "O–Ru–O": [125]}, "zero_point_energy_eV": 0.211, "harmonic_wavenumbers_cm⁻¹": "145 179 321 673 986 1094", "atoms_Å": "Ru 0.000 0.000 0.000; O -1.563 -0.481 -0.110; O 0.920 -0.065 1.355; F 0.787 0.669 -1.529"}}, {"species": "RuO2F⁺", "spin": "triplet", "⟨S²⟩_in_ωB97M-V": 2.05, "spins_relaxed": ["singlet", "triplet"], "electronic_energies_of_other_low_spins_over_this_one_eV": {"singlet": {"ωB97M-V": 0.05, "PBE0-D3(BJ)": 0.09, "r²SCAN-D4": 0.06, "B2GP-PLYP-D3(BJ)": 0.12, "note": "This is a mixture of spins (⟨S²⟩ is 0.52 in ωB97M-V), so the pure singlet's gap may differ much."}}, "starts_relaxed": {"by the learned potential": 24, "by DFT": 15}, "in_ωB97X-D3(BJ)": {"parts": [{"part": "Ru", "count": 1, "Hirshfeld_charge_e": 1.24, "Hirshfeld_spin": 1.34}, {"part": "O", "count": 1, "distances_Å": {"Ru–O": 1.643}, "Hirshfeld_charge_e": -0.07, "Hirshfeld_spin": 0.53}, {"part": "O", "count": 1, "distances_Å": {"Ru–O": 1.612}, "Hirshfeld_charge_e": -0.04, "Hirshfeld_spin": -0.04}, {"part": "F", "count": 1, "distances_Å": {"Ru–F": 1.791}, "Hirshfeld_charge_e": -0.12, "Hirshfeld_spin": 0.17}], "angles_degrees": {"F–Ru–O": [115, 126], "O–Ru–O": [120]}, "zero_point_energy_eV": 0.202, "harmonic_wavenumbers_cm⁻¹": "69 168 308 759 877 1086", "atoms_Å": "Ru 0.000 0.000 0.000; O -1.568 -0.479 -0.100; O 0.792 -0.143 1.396; F 0.675 0.658 -1.523"}}, {"species": "RuO2F⁻", "spin": "singlet", "spins_relaxed": ["singlet", "triplet", "quintet"], "electronic_energies_of_other_low_spins_over_this_one_eV": {"triplet": {"ωB97M-V": 0.28, "PBE0-D3(BJ)": 0.13, "r²SCAN-D4": 0.05, "B2GP-PLYP-D3(BJ)": 0.33}}, "starts_relaxed": {"by the learned potential": 28, "by DFT": 16}, "in_ωB97X-D3(BJ)": {"parts": [{"part": "Ru", "count": 1, "Hirshfeld_charge_e": 0.35}, {"part": "O", "count": 1, "distances_Å": {"Ru–O": 1.672}, "Hirshfeld_charge_e": -0.47}, {"part": "O", "count": 1, "distances_Å": {"Ru–O": 1.672}, "Hirshfeld_charge_e": -0.47}, {"part": "F", "count": 1, "distances_Å": {"Ru–F": 1.951}, "Hirshfeld_charge_e": -0.42}], "angles_degrees": {"F–Ru–O": [112, 113], "O–Ru–O": [135]}, "zero_point_energy_eV": 0.188, "harmonic_wavenumbers_cm⁻¹": "178 219 224 519 938 953", "atoms_Å": "Ru 0.000 0.000 0.000; O -1.595 -0.440 -0.245; O 1.085 -0.144 1.265; F 0.775 0.891 -1.552"}}], "notes_on_the_results": {"doubts": ["ωB97M-V is 0.61 eV from CCSD(T) for e⁻ + RuO2F → RuOF⁺ + O⁻ + e⁻ (and over 0.35 eV for 4 more thresholds), so the main value is unsure.", "CCSD(T) is unsure, since its triples move it by 1.23 eV for e⁻ + RuO2F → RuOF⁻ + O (and over 0.6 eV for 4 more thresholds).", "The double hybrid lies 1.18 eV outside the other functionals' range for the vertical ionisation energy (and over 0.6 eV for the adiabatic ionisation energy). Either side may be wrong, as where one determinant describes a species badly.", "The singlet of RuO2F⁺ lies too close to its triplet to be sure of its spin.", "In the reference determinant of CCSD(T), RuO2F⁺ is a mixture of spins (⟨S²⟩ is 2.31, against 2.00 for a pure triplet), which makes CCSD(T) and B2GP-PLYP-D3(BJ) less sure.", "The methods disagree on the spin of RuOF: the quartet is lower in r²SCAN-D4, by up to 0.03 eV. The relaxed RuOF is taken as the doublet in every method.", "In the reference determinant of B2GP-PLYP-D3(BJ), RuOF is a mixture of spins (⟨S²⟩ is 0.97, against 0.75 for a pure doublet), which makes B2GP-PLYP-D3(BJ) less sure.", "The methods disagree on the spin of RuOF⁻: the singlet is lower in ωB97M-V, by up to 0.02 eV. The relaxed RuOF⁻ is taken as the quintet in every method.", "The triplet of RuOF⁻ lies too close to its quintet to be sure of its spin.", "The methods disagree on the spin of RuOF⁻: in CCSD(T) the singlet, at the neutral's structure, is 0.15 eV below the relaxed quintet that is given, in electronic energy.", "In the reference determinant of B2GP-PLYP-D3(BJ), RuO2F⁺ at the neutral's structure is a mixture of spins (⟨S²⟩ is 2.32, against 2.00 for a pure triplet), which makes B2GP-PLYP-D3(BJ) less sure.", "In ωB97M-V, RuO2F⁻ at the neutral's structure is a mixture of spins (⟨S²⟩ is 0.18, against 0.00 for a pure singlet), and no energy is corrected for that.", "In CCSD(T) the adiabatic ionisation energy is above the vertical one, by up to 0.17 eV in electronic energy, which a method's own lowest structures and states couldn't give. These are single points on ωB97X-D3(BJ)'s, so at least one of the two values is poor there."]}, "run_times": ["search over shapes, conformers and spins, with the learned potential OrbMol-v2, 2 runs (3 to 4 atoms): 13 to 17 s each on 4 vCPUs (AMD EPYC).", "ωB97X-D3(BJ) relaxations of a neutral species, with its vibrations, and its single points in four functionals and with spin–orbit coupling, and its ions at that structure, its Hartree–Fock orbitals and its dipole in small fields, in PySCF, 5 runs (1 to 4 atoms): 14 to 580 s each on 4 vCPUs (AMD EPYC).", "CCSD(T) in a quadruple-zeta basis, in PySCF, 6 runs (4 atoms): 161 to 484 s each on 16 vCPUs (AMD EPYC, Intel Xeon).", "search over the ions' shapes, conformers and spins, with the learned potential OrbMol-v2, 3 runs (3 to 4 atoms): 16 to 35 s each on 4 vCPUs (AMD EPYC).", "ωB97X-D3(BJ) relaxations of a cation, with its vibrations, and its single points in four functionals and with spin–orbit coupling, in PySCF, 5 runs (1 to 4 atoms): 7 to 955 s each on 4 vCPUs (AMD EPYC).", "ωB97X-D3(BJ) relaxations of an anion, with its vibrations, and its single points in four functionals and with spin–orbit coupling, in PySCF, 5 runs (1 to 4 atoms): 10 to 760 s each on 4 vCPUs (AMD EPYC, Intel Xeon).", "CCSD(T) in a quadruple-zeta basis, in PySCF, 12 runs (3 atoms): 39 to 384 s each on 8 vCPUs (AMD EPYC, Intel Xeon).", "CCSD(T) in a quadruple-zeta basis, in PySCF, 6 runs (1 atoms): 5 to 10 s each on 4 vCPUs (AMD EPYC).", "a repeat of two charges' ωB97M-V single points, for the orbital between them, in PySCF (4 atoms): 124 s on 4 vCPUs (Intel Xeon)."]}